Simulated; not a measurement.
{"title": "A matched pair for the selective deposition of HfO₂: HfCp(NMe₂)₃, with Et₂S as the inhibitor, on W(110) and on Si₃N₄", "precursor": "HfCp(NMe₂)₃ [(cyclopentadienyl)tris(dimethylamido)hafnium]", "inhibitor": "Et₂S [diethyl sulfide]", "co-reactant": "H₂O [water]", "series": ["Selective deposition: each precursor, after Et₂S [diethyl sulfide], on two surfaces. The first is bare W(110), and the second is amorphous Si₃N₄ with 4.3 NH₂ and 4.3 NH per nm²", "Selective deposition: HfCp(NMe₂)₃ [(cyclopentadienyl)tris(dimethylamido)hafnium], after each inhibitor, on two surfaces. The first is bare W(110), and the second is amorphous Si₃N₄ with 4.3 NH₂ and 4.3 NH per nm²"], "method": "Plane-wave PAW DFT, on periodic slabs. Learned potentials quenched any glass and proposed the poses and paths, and r²SCAN+rVV10 refined the lowest, so it gives the structures, bond lengths and charges. The other functionals' energies are single points on those structures, with hybrids only where the slab has a gap. A lower pose or path may exist, and only a few sorts of first reaction were searched. On a layer those were up to three sorts at what is left of the surface, and one attack on the inhibitor.", "known_errors": "Such calculations failed our test of whether they predict a measured selectivity. A kinetic rule, which we fixed beforehand, turned their energies into a call of growth on one surface, on the other, or with no selectivity. It was right for 22 of 50 published cases (44%), where always saying “no selectivity” is right for 25. Of the 25 selective cases it got 6 and had 3 backwards, and it called 9 of the other 25 selective. Where all the functionals agreed it was right for 19 of 38. On 24 further cases it got 11, as does that same guess. This tests the slabs, the energies and that rule together, and says nothing of any one energy's accuracy. The simpler comparisons of rates that are given here weren't tested themselves, and neither they nor the methods' agreement should be read as a forecast of whether or where a film grows. Each surface is one small, ideal patch, which is taken to stay as it is. A rate is that of the most reactive site that was found, however scarce, so a face with few such sites can seem as reactive as one with many. Steps, grain boundaries, dirt, later reactions, the precursor's decomposition in the gas and the growth of nuclei are left out, so a ratio of first steps' rates isn't a film's selectivity. This method's transition states missed our check against measurements: r²SCAN+rVV10 put 18 of 19, mostly of small molecules on silicon and metals, lower against the gas than experiments do, and was off by 0.38 eV on average (76% of their mean size, or 3.7 decades in a rate at 250 °C), and rev-vdW-DF2 by 0.30 eV (59%). A second check judged r²SCAN+rVV10's mean errors by pass marks that we fixed beforehand. Its measurements are mostly of small molecules, and its desorptions mostly of weakly bound ones, near 200 K. The 55 free-energy barriers to desorption from metals were 22% off, mostly too high, which passes, but is no better than guessing one value for all (rev-vdW-DF2 was 30% off, mostly too low, and misses). Without Au and Ag r²SCAN+rVV10's error is 32%, which would miss. The 31 on bare oxides and graphite were 18% off, which passes (rev-vdW-DF2 was 29% off, and misses). The 20 prefactors of desorption were 1.5 decades off, mostly too high, which only just passes, but is no better than guessing one value for all. The 16 free-energy barriers to a first reaction on metals were 26% off, mostly too low, which misses (rev-vdW-DF2 was 26% off, mostly too low, and misses). The 14 free-energy barriers to a layer's decomposition on metals were 51% off, mostly too high, which misses, and is no better than guessing one value for all (rev-vdW-DF2 was 50% off, and misses). The worst was four times too high, in a perfect layer that left its fragments no free site, and 3 more layers gave no value. The 10 chances that a precursor reacts at a collision were 4.2 decades off, too high in 8, which misses, and is no better than guessing one value for all (rev-vdW-DF2 was 4.0 decades off, too high in 8, and misses). About half of those references are our estimates from the dose that saturates a face, whereas the calculation is for its best site. The 12 chances that H₂ or CH₄ reacts at a collision with a metal were 1.6 decades off, too high in 12, which passes (rev-vdW-DF2 was 1.0 decades off, too high in 10, and passes). The 43 full layers' densities were 27% off, which misses. On metals the outcome was right for 42 of 43 molecules that react on heating, and 18 of 27 that leave whole, which misses. Another 5 of its slowest cases hadn't ended. No rate was checked for a precursor of Mo, Ru or Hf, on a native oxide, or for any precursor on a layer. The Si₃N₄ slab isn't in its lowest form. The values here count from the slab as it was prepared, unless they say otherwise.", "definitions": "Energies are electronic ones, in eV, with no zero-point term. A binding energy, a top and a reaction energy count from the surface and the molecule apart, and are negative where they lie lower. A reaction's top is its highest saddle, or what stands in for one, and its products may lie higher still. Its barrier is that top above the whole molecule's bound state, as it's given. No barrier was searched between that state and the gas or a path's start, so the desorption barrier is taken as the binding's size. A reaction's values are those of the site where its path was followed, and its product may lie lower at another. A table of the fastest reaction's rates takes each method's own fastest at each temperature. But on a layer each reaction's way in from the gas was followed too, and gives the top where it's the harder step. A layer's loss counts from the intact layer, with any co-reactant apart. It's that of one of the better-held molecules, so a weaker one may go sooner, and the last ones later. A method that has no value for it is given r²SCAN+rVV10's in the fates. Those and the uptakes are a freshly dosed layer's, before any co-reactant. A star marks what is bound to the surface, and ·H a molecule or ligand that has taken up a hydrogen.", "rates": {"about": "Rates are by transition-state theory, from each named method's energies on r²SCAN+rVV10's structures, with a value for each temperature. The spread is the range of the methods' logarithms. rev-vdW-DF2 and optB88-vdW are close kin, so their agreement shows little. Gases are ideal, with their translation, rigid rotation, symmetry number and spin. Calculated vibrations are r²SCAN+rVV10's harmonic ones, of the whole molecule and of the surface's light atoms that it engages. A small imaginary one counts as real, and any under 50 cm⁻¹ is raised to that. Estimated vibrations come from a rule of ours, which turns a gas's rigid motions into soft vibrations and is fitted to calculated ones, so their prefactors are only typical ones. On 919 calculated states, most of them outside that fit, it misses the free energy's thermal part by 12% on average (about 13-fold in a rate at 280 °C), and by far more with bulky ligands, so it's shifted to match a like calculated state where there is one. For a bulky precursor that is bonded or reacting on an insulator's layer, that shift instead comes from fits of ours to how tightly its structure is held, made on about 4,000 calculated states. With each face left out in turn, they miss those states' thermal part by 5% on average (about threefold in a rate at 250 °C). They're less sure in the most crowded states, and at a top that is no saddle. On a conductor's layer the same fits are used, and are less sure, since they were made on insulators. They're corrected there by half of their mean miss on the clean face, for that precursor or else for others. Every site is taken to cover 0.2 nm², to match the calculated one, to ignore its neighbours and to trap each molecule that strikes it while it's empty. Desorption follows from that by detailed balance. “At once” marks a constant over kT/h, about 10¹³ s⁻¹, where this theory fails and no spread is given. A reaction's rate is how fast an unreacted site is converted for good, if that were its only reaction. A product can fall back until its by-product leaves, or until a further step uses it up, which is assumed to take a second. Only the time that a site spends unreacted is counted, so a rate can exceed that step's. A layer's group that leaves as a molecule counts as lost only once it's in the gas. An H atom that splits off an arriving molecule on a metal is assumed not to return. The rate includes the wait for a molecule, so it can't exceed the collisions, and methods that all reach that limit may still differ on the barrier. Tunnelling, other conformers and a weakly bound molecule's free gliding are left out, so the spread isn't the whole error. These are single steps on an ideal face, and not rates of growth.", "celsius": [150, 250, 350], "pressures_Pa": {"inhibitor": 100, "co-reactant": 100}}, "surfaces": {"W(110)": {"is": "bare W(110)", "work_function_eV": {"r²SCAN+rVV10": 4.99}}, "Si₃N₄": {"is": "amorphous Si₃N₄ with 4.3 NH₂ and 4.3 NH per nm²", "note": "This is one patch of 1.2 nm² of one glass, whose sites differ from each other and from other patches'. Its top has tetrahedra that share an edge, which may be unusually reactive.", "slab's_band_edges_from_the_vacuum_eV": {"r²SCAN+rVV10": {"highest_filled": -4.53, "lowest_empty": -0.76}, "HSE06-D3(BJ)": {"highest_filled": -5.15, "lowest_empty": -0.75}}}}, "precursor_on_the_clean_surfaces": {"W(110)": {"cell": "1.13 nm², 64 atoms before the gas, 3×3 k-points and 510 eV", "doubts": ["Some of these results are doubtful; see the notes after them."], "whole_molecule": {"held_by": "3 bonds between its Hf and the face's W, 7 bonds between its C and the face's W and 2 bonds between its N and the face's W", "shortest_distances_Å": {"its Hf to the face's W": 2.91, "its C to the face's W": 2.22, "its N to the face's W": 2.3}, "its_most_stretched_bond": "Hf–C, by 90%", "bader_charge_of_the_bound_molecule_e": -1.34, "binding_energy_eV": {"r²SCAN+rVV10": -4.46, "rev-vdW-DF2": -3.85, "optB88-vdW": -3.6, "spread": "0.86 eV (19%)"}, "vibrations": "calculated", "desorption": {"log10_prefactor_per_second_at_250_C": 22.3, "log10_rate_constant_per_second": {"r²SCAN+rVV10": [-31.5, -21.2, -14.2], "rev-vdW-DF2": [-24.2, -15.3, -9.3], "optB88-vdW": [-21.2, -12.9, -7.2], "spread": [10.3, 8.3, 7.0]}}}, "fastest_reaction_by_r²SCAN+rVV10_at_250_C": {"equation": "HfCp(NMe₂)₃ → C₁₁H₂₂HfN₃* + H*, by C–H scission", "doubts": ["Its top is the highest structure on the lowest way through all that DFT's search calculated, and may be no true saddle.", "Some of these results are doubtful; see the notes after them."], "sort": "scission of one of its C–H bonds", "lengths_at_its_top_Å": {"C–H, parting": 1.48}, "bader_charge_of_the_gas's_atoms_at_its_end_e": -2.16, "barrier_eV": {"r²SCAN+rVV10": 0.51, "rev-vdW-DF2": 0.52, "optB88-vdW": 0.62, "spread": "0.11 eV (22%)"}, "vibrations": "calculated", "log10_prefactor_per_second_at_250_C": 12.9, "notes_on_the_results": {"doubts": ["An approximate top stands in for its transition state, so its rate is rough.", "On its path the molecule comes near its periodic image, so the values include that contact."]}}, "log10_rate_of_the_fastest_reaction_per_site_per_second": {"r²SCAN+rVV10": [4.1, 4.1, 4.0], "rev-vdW-DF2": [4.1, 4.1, 4.0], "optB88-vdW": [4.1, 4.1, 4.0], "spread": [0.0, 0.0, 0.0]}, "other_reactions": [{"equation": "HfCp(NMe₂)₃ → Hf(C₅H₅)(NMe₂)₂* + NMe₂*", "doubts": ["Some of these results are doubtful; see the notes after them."], "notes_on_the_results": {"doubts": ["On its path the molecule comes near its periodic image, so the values include that contact.", "Its reaction energy is that of a lower form of the product, to which no way was calculated."]}}, {"equation": "HfCp(NMe₂)₃ → Hf(NMe₂)₃* + C₅H₅*", "no_result": "DFT followed it, but its top, its product or its rate was unsound, so its values are left out. As calculated it wasn't clearly faster than those that are given, though it might be."}], "notes_on_the_results": {"doubts": ["The bound molecule comes within 2.2 Å of its periodic image, so its energy includes that contact.", "The bound molecule has a bond far longer than in the gas (Hf–C, by 90%), so it's only loosely called whole. Its binding, and the barriers that count from it, are those of a molecule that has already opened or partly come apart."]}}, "Si₃N₄": {"cell": "1.16 nm², 105 atoms before the gas, 1×1 k-points and 510 eV", "doubts": ["Some of these results are doubtful; see the notes after them."], "whole_molecule": {"held_by": "1 hydrogen bond between its N and the face's H", "shortest_distances_Å": {"its N to the face's H": 2.15}, "bader_charge_of_the_bound_molecule_e": 0.0, "binding_energy_eV": {"rev-vdW-DF2": -0.96, "optB88-vdW": -1.28, "HSE06-D3(BJ)": -1.22, "ωB97M-V": -1.21}, "vibrations": "calculated", "desorption": {"log10_prefactor_per_second_at_250_C": 19.2, "log10_rate_constant_per_second": {"r²SCAN+rVV10": [7.5, 9.8, 11.3], "rev-vdW-DF2": [9.1, 11.1, 12.3], "optB88-vdW": [5.3, 8.0, 9.8], "HSE06-D3(BJ)": [6.1, 8.6, 10.3], "ωB97M-V": [6.1, 8.6, 10.3], "spread": [3.8, 3.1, 2.5]}}}, "fastest_reaction_by_r²SCAN+rVV10_at_250_C": {"equation": "N–H* + HfCp(NMe₂)₃ → N–Hf(C₅H₅)(NMe₂)₂* + HNMe₂", "sort": "exchange of its NMe₂ with the face's N–H", "lengths_at_its_top_Å": {"N–H, parting": 1.25, "H–N, forming": 1.35, "Hf–N, forming": 2.56}, "barrier_eV": {"r²SCAN+rVV10": 0.61, "rev-vdW-DF2": 0.66, "optB88-vdW": 0.67, "HSE06-D3(BJ)": 0.62, "ωB97M-V": 0.67, "spread": "0.06 eV (10%)"}, "reaction_energy_with_the_by_product_in_the_gas_eV": {"r²SCAN+rVV10": -0.83, "rev-vdW-DF2": -0.72, "optB88-vdW": -0.96, "HSE06-D3(BJ)": -1.06, "ωB97M-V": -1.0, "spread": "0.34 eV (41%)"}, "desorption_barrier_of_the_by_product_eV": {"r²SCAN+rVV10": 0.34, "rev-vdW-DF2": 0.2, "optB88-vdW": 0.33, "HSE06-D3(BJ)": 0.26, "ωB97M-V": 0.4, "spread": "0.20 eV (59%)"}, "vibrations": "calculated", "log10_prefactor_per_second_at_250_C": 11.1}, "log10_rate_of_the_fastest_reaction_per_site_per_second": {"r²SCAN+rVV10": [1.5, 0.4, -0.4], "rev-vdW-DF2": [-0.6, -1.3, -1.8], "optB88-vdW": [3.0, 1.6, 0.7], "HSE06-D3(BJ)": [2.8, 1.5, 0.6], "ωB97M-V": [2.2, 1.0, 0.2], "spread": [3.6, 2.9, 2.5]}, "other_reactions": [{"equation": "N–H* + HfCp(NMe₂)₃ → N–Hf(NMe₂)₃* + CpH", "doubts": ["Some of these results are doubtful; see the notes after them."], "r²SCAN+rVV10": {"reaction_energy_with_the_by_product_in_the_gas_eV": -0.12}, "notes_on_the_results": {"doubts": ["On its path the molecule comes near its periodic image, so the values include that contact."]}}, {"equation": "HfCp(NMe₂)₃ → HfC₁₁H₂₃N₃*, with new covalent bonds", "no_result": "DFT followed it, but its top, its product or its rate was unsound, so its values are left out. As calculated it wasn't clearly faster than those that are given, though it might be."}], "notes_on_the_results": {"doubts": ["The search for poses also met a reacted state at about -1.5 eV in r²SCAN+rVV10, below the bound molecule and every product on the surface that is given. No path to it is given, so the molecule may be held more firmly than these values and rates suggest."]}}}, "inhibitor_on_the_clean_surfaces": {"W(110)": {"cell": "1.13 nm², 64 atoms before the gas, 3×3 k-points and 510 eV", "whole_molecule": {"held_by": "2 bonds between its S and the face's W", "shortest_distances_Å": {"its S to the face's W": 2.43}, "bader_charge_of_the_bound_molecule_e": -0.19, "binding_energy_eV": {"r²SCAN+rVV10": -2.49, "rev-vdW-DF2": -2.16, "optB88-vdW": -2.11, "spread": "0.38 eV (15%)"}, "vibrations": "calculated", "desorption": {"log10_prefactor_per_second_at_250_C": 17.4, "log10_rate_constant_per_second": {"r²SCAN+rVV10": [-11.3, -5.8, -2.1], "rev-vdW-DF2": [-2.7, 0.5], "optB88-vdW": [-6.8, -2.1, 1.0]}}}, "fastest_reaction_by_r²SCAN+rVV10_at_250_C": {"equation": "Et₂S → C₄H₉S* + H*, by C–H scission", "doubts": ["Some of these results are doubtful; see the notes after them."], "sort": "scission of one of its C–H bonds", "lengths_at_its_top_Å": {"C–H, parting": 1.49}, "bader_charge_of_the_gas's_atoms_at_its_end_e": -1.18, "barrier_eV": {"r²SCAN+rVV10": 0.62, "rev-vdW-DF2": 0.64, "optB88-vdW": 0.74, "spread": "0.12 eV (19%)"}, "top_eV": {"r²SCAN+rVV10": -1.87, "rev-vdW-DF2": -1.52, "optB88-vdW": -1.37, "spread": "0.50 eV (27%)"}, "reaction_energy_eV": {"r²SCAN+rVV10": -3.24, "rev-vdW-DF2": -2.73, "optB88-vdW": -2.55, "spread": "0.69 eV (21%)"}, "vibrations": "calculated", "log10_prefactor_per_second_at_250_C": 12.2, "notes_on_the_results": {"doubts": ["Its reaction energy is that of a lower form of the product, to which no way was calculated."]}}, "log10_rate_of_the_fastest_reaction_per_site_per_second": {"r²SCAN+rVV10": [5.4, 5.4, 5.3], "rev-vdW-DF2": [5.4, 5.4, 5.3], "optB88-vdW": [4.9, 5.3, 5.3], "spread": [0.5, 0.1, 0.0]}, "other_reactions": [{"equation": "Et₂S → C₂H₅S* + C₂H₅*", "r²SCAN+rVV10": {"reaction_energy_eV": -3.75}}]}, "Si₃N₄": {"cell": "1.16 nm², 105 atoms before the gas, 1×1 k-points and 510 eV", "whole_molecule": {"held_by": "1 hydrogen bond between its S and the face's H", "shortest_distances_Å": {"its S to the face's H": 2.45}, "bader_charge_of_the_bound_molecule_e": 0.01, "binding_energy_eV": {"r²SCAN+rVV10": -0.66, "rev-vdW-DF2": -0.59, "optB88-vdW": -0.77, "HSE06-D3(BJ)": -0.75, "ωB97M-V": -0.71, "spread": "0.18 eV (27%)"}, "vibrations": "calculated", "desorption": {"log10_prefactor_per_second_at_250_C": 16.3, "log10_rate_constant_per_second": {"r²SCAN+rVV10": [9.7, 10.9, 11.8], "rev-vdW-DF2": [10.5, 11.6, 12.4], "optB88-vdW": [8.4, 11.0], "HSE06-D3(BJ)": [8.7, 10.1, 11.1], "ωB97M-V": [9.1, 10.5, 11.4]}}}, "reactions": "None was found, of the sorts that are searched."}}, "inhibitor_layers": {"W(110)": {"form": "a layer of C₂H₅S and C₂H₅ from Et₂S, held by S–W bonds (Et₂S → C₂H₅S* + C₂H₅*)", "molecules_in_the_cell": 4, "molecules_per_nm2": 2.7, "height_Å": 5.3, "bonds_to_the_face_of_its_largest_fragment": {"S–W": {"for_each_molecule": 3.0, "mean_Å": 2.44}}, "share_of_the_face_hidden_from_above": 0.91, "widest_opening_from_above_Å": 0.9, "widest_opening_with_one_missing_Å": 3.6, "energy_of_adding_the_first_eV": {"r²SCAN+rVV10": -3.65, "rev-vdW-DF2": -3.19, "optB88-vdW": -3.03, "spread": "0.62 eV (17%)"}, "loss_by_heat": {"equation": "C₂H₅S* → C₂H₅* + S*", "doubts": ["Some of these results are doubtful; see the notes after them."], "top_eV": {"r²SCAN+rVV10": 0.3, "rev-vdW-DF2": 0.29, "optB88-vdW": 0.33, "spread": "0.04 eV (13%)"}, "reaction_energy_eV": {"r²SCAN+rVV10": -0.85, "rev-vdW-DF2": -0.72, "optB88-vdW": -0.67, "spread": "0.18 eV (21%)"}, "vibrations": "calculated and estimated", "log10_rate_of_crossing_its_top_per_molecule_per_second": {"r²SCAN+rVV10": [10.4, 10.9, 11.3], "rev-vdW-DF2": [10.4, 11.0, 11.3], "optB88-vdW": [9.9, 10.6, 11.0], "spread": [0.5, 0.4, 0.3]}, "notes_on_the_results": {"doubts": ["By r²SCAN+rVV10 at 250 °C its product mostly falls back, so its rate of crossing is an upper limit on its decomposing by this path.", "In C₂H₅S* → C₂H₅* + S* nothing was followed to the gas. Its products lie where the path ended, which may be far above their lowest places. So the molecule may decompose nearly as fast as it crosses that top.", "The layer is crowded, in that its weakest molecule gains 1.0 eV less than a lone one in r²SCAN+rVV10. Any one molecule's loss can relieve that, so a fast loss may only thin the layer."]}}, "loss_by_H₂O": {"equation": "C₂H₅S* + H₂O → C₂H₆S + OH*", "doubts": ["Some of these results are doubtful; see the notes after them."], "top_eV": {"r²SCAN+rVV10": 0.32, "optB88-vdW": 0.33}, "note": "In r²SCAN+rVV10 its top is crossed far faster than this, and the rate is set by the escape of what leaves.", "reaction_energy_with_the_by_product_adsorbed_eV": {"r²SCAN+rVV10": 0.02, "rev-vdW-DF2": 0.11, "optB88-vdW": 0.05, "spread": "0.09 eV"}, "reaction_energy_with_the_by_product_in_the_gas_eV": {"r²SCAN+rVV10": 1.75, "rev-vdW-DF2": 1.64, "optB88-vdW": 1.58, "spread": "0.17 eV (10%)"}, "the_same_with_the_product_settled_to_a_lower_form_which_the_rates_do_not_use_eV": {"r²SCAN+rVV10": 1.4, "rev-vdW-DF2": 1.27, "optB88-vdW": 1.23, "spread": "0.17 eV (12%)"}, "vibrations": "calculated", "notes_on_the_results": {"doubts": ["The layer is crowded, in that its weakest molecule gains 1.0 eV less than a lone one in r²SCAN+rVV10. Any one molecule's loss can relieve that, so a fast loss may only thin the layer."]}}}, "Si₃N₄": {"no_layer": "No layer was built, since by r²SCAN+rVV10 the whole molecule leaves within a second even at 100 °C, and no reaction that was found would leave a lasting product within an hour at 1 kPa and up to 400 °C."}}, "precursor_on_a_full_layer": {"W(110)": {"note": "These take the layer as given, though r²SCAN+rVV10 doesn't show it to stay at 150 or 250 or 350 °C.", "cell": "1.48 nm², with 144 atoms in the slab and its layer, 2×2 k-points and a cutoff of 510 eV", "not_searched": ["The clean face's reaction HfCp(NMe₂)₃ → Hf(NMe₂)₃* + C₅H₅* wasn't searched here."], "whole_molecule": {"held_by": "no bond or hydrogen bond, going by distances", "shortest_distances_Å": {"its H to an inhibitor's H": 2.13}, "height_of_its_Hf_above_the_undisturbed_layer's_highest_heavy_atom_Å": 2.8, "bader_charge_of_the_bound_molecule_e": 0.0, "binding_energy_eV": {"r²SCAN+rVV10": -0.78, "rev-vdW-DF2": -0.64, "optB88-vdW": -0.94, "spread": "0.30 eV (38%)"}, "vibrations": "estimated", "desorption": {"log10_prefactor_per_second_at_250_C": 19.1, "log10_rate_constant_per_second": {"r²SCAN+rVV10": [11.1, 12.7, "at once"], "rev-vdW-DF2": [12.9, "at once", "at once"], "optB88-vdW": [9.3, 11.2, 12.4], "spread": [3.6, null, null]}}}, "fastest_reaction_by_r²SCAN+rVV10_at_250_C": {"equation": "HfCp(NMe₂)₃ → C₁₁H₂₂HfN₃* + H*, by C–H scission", "doubts": ["Some of these results are doubtful; see the notes after them."], "sort": "scission of one of its C–H bonds", "lengths_at_its_top_Å": {"C–H, parting": 1.72}, "barrier_eV": {"r²SCAN+rVV10": 1.57, "rev-vdW-DF2": 1.6, "optB88-vdW": 1.65, "spread": "0.08 eV (5%)"}, "top_eV": {"r²SCAN+rVV10": 0.79, "rev-vdW-DF2": 0.96, "optB88-vdW": 0.71, "spread": "0.25 eV (32%)"}, "reaction_energy_eV": {"r²SCAN+rVV10": 0.45, "rev-vdW-DF2": 0.69, "optB88-vdW": 0.43, "spread": "0.26 eV (58%)"}, "vibrations": "estimated", "log10_prefactor_per_second_at_250_C": 11.0, "notes_on_the_results": {"doubts": ["By r²SCAN+rVV10 at 250 °C its H could return within a second, so its rate holds only if that H is carried off.", "The search moved inhibitors by up to 2.0 Å across the face, and the energies include that. No barrier to those moves was calculated, so the layer may block more than this shows."]}}, "log10_rate_of_the_fastest_reaction_per_site_per_second": {"r²SCAN+rVV10": [-12.1, -10.6, -9.6], "rev-vdW-DF2": [-14.1, -12.3, -11.0], "optB88-vdW": [-11.2, -9.9, -9.0], "spread": [2.9, 2.4, 2.0]}}}, "comparison": {"about": "These are calculated steps on ideal slabs, and no forecast of whether or where a film grows, even where the methods agree. A rule that we built on such steps called 22 of 50 published cases of selective deposition rightly (44%), where always saying “no selectivity” gets 25. What follows comes from the same states as the rates above. The precursor's uptake is how often an empty site gains it for at least a second. Where the bound molecule stays that long, every collision is assumed to count, less any that a calculated saddle before that state turns back. Otherwise it's the collisions times the chance of its likeliest reaction that leaves its central atom there. It has a range where a product can fall back or carry that atom off, or where the whole molecule, if it ignored its neighbours, would fill most sites but leaves within a second, as the further step that uses that state up takes a second or no time. Where r²SCAN+rVV10 has a by-product leave within that second, its calculated exit is the further step, and gives no range. By our own criterion the inhibitor stays where a lone molecule takes the layer's form within 100 s at 100 Pa, and then can't return to the gas within a second. A form that loses an H to a metal, or an acidic one to a bare metallic nitride's N or a metal's adsorbed O (whose hop to the metal is assumed), stays instead unless it's over 0.2 eV uphill in free energy, with that H adsorbed or gone as H₂ at 0.1 Pa, and always where we lack the H's energy. The layer is then taken to be complete, unless heat removes one of its molecules, or takes one over the top of a scission on a metal (other than a β hydrogen's), within a second, which may only thin it, and the precursor then has no rate. Nor has it where a form that wouldn't last crosses such a top, or loses one of two fragments other than H, sooner than it returns to the gas. Otherwise, where no form stays the surface is taken to be clean, though a few molecules may still break there, and where only another form does, whose layer wasn't calculated, the precursor has no rate. A layer is full by our own cut-off on what a further molecule gains, and a missing molecule's site is as it was before the inhibitor came. Further bonds, cross-links and reactions of a molecule's leftover ligands are left out, and only a few sorts of loss were searched. A form that has given off a by-product is assumed not to return, though on a hydroxylated oxide it might, by taking a neighbouring OH's proton.", "the_inhibitor's_fate": {"W(110)": {"r²SCAN+rVV10": ["thins or decomposes", "thins or decomposes", "thins or decomposes"], "rev-vdW-DF2": ["thins or decomposes", "thins or decomposes", "thins or decomposes"], "optB88-vdW": ["thins or decomposes", "thins or decomposes", "thins or decomposes"]}, "Si₃N₄": {"r²SCAN+rVV10": ["doesn't stay", "doesn't stay", "doesn't stay"], "rev-vdW-DF2": ["doesn't stay", "doesn't stay", "doesn't stay"], "optB88-vdW": ["doesn't stay", "doesn't stay", "doesn't stay"], "HSE06-D3(BJ)": ["doesn't stay", "doesn't stay", "doesn't stay"], "ωB97M-V": ["doesn't stay", "doesn't stay", "doesn't stay"]}}, "log10_of_the_precursor's_uptake_on_W(110)_over_that_on_Si₃N₄": {"without the inhibitor": {"r²SCAN+rVV10": [2.6, 3.7, 4.4], "rev-vdW-DF2": [4.7, 5.4, 5.8], "optB88-vdW": [1.1, 2.4, 3.3], "spread": [3.6, 3.0, 2.5]}}, "at_250_C": {"the inhibitor": "By r²SCAN+rVV10, on W(110) the inhibitor thins or decomposes, and on Si₃N₄ it doesn't stay. On W(110) heat breaks up a better-held molecule of the layer in very roughly 10^-11 s (C₂H₅S* → C₂H₅* + S*, -0.9 eV), though its fragments may rejoin. What that leaves can differ from the calculated gap.", "without the inhibitor": "By r²SCAN+rVV10, on W(110) the precursor binds by 4.5 eV and stays, and is assumed to be taken up at every collision, which is an upper limit, as any barrier on its way in is left out. On W(110) its bound state already has a bond far longer than in the gas, and so is partly reacted. On Si₃N₄ the precursor is taken up by reacting (N–H* + HfCp(NMe₂)₃ → N–Hf(C₅H₅)(NMe₂)₂* + HNMe₂), at about 10^0 s⁻¹. On Si₃N₄ a reaction whose path wasn't found could be faster. Its calculated uptake is at least tenfold faster on W(110) by all 3 methods. It's over 1 s⁻¹ on both by r²SCAN+rVV10 and optB88-vdW."}}, "run_times": {"about": "Measured hours of all the calculations that this pair draws on, most of which other records share. A card is a GPU.", "programs": ["dft", "dft", "PET-MAD-S 1.6.0", "simple-dftd3 1.7"], "r²SCAN+rVV10": {"core_hours": 1591.34, "card_hours": 0.26}, "rev-vdW-DF2": {"core_hours": 170.21}, "optB88-vdW": {"core_hours": 199.22}, "HSE06-D3(BJ)": {"core_hours": 1.18, "card_hours": 0.07}, "ωB97M-V": {"core_hours": 2.46, "card_hours": 0.11}, "searches, and other runs": {"core_hours": 526.18, "card_hours": 0.16}}}